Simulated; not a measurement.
{"formula": "CaMoO4", "space_group": "I4_1/a", "property": "an insulator's band gap by Slater's half-occupation idea, a semilocal stand-in for GW", "method": {"name": "the DFT-1/2 method, starting from the crystal as relaxed in r²SCAN", "program": "VASP 6.6.1; Quantum ESPRESSO 7.5 for the free atoms' tabulated potentials", "run_in": "PBEsol-1/2", "in_general": "Ferreira, Marques and Teles's method (2008) adds to PBEsol the change in an atom's potential on losing half an electron, cut off to give the widest gap. It is self-consistent, without spin–orbit coupling. Against Tran and Blaha's measured gaps (2017), ours average 0.3 eV too wide for 32 semiconductors (at worst 1.0), and too narrow for five wide-gap oxides (0.5), seven wide-gap halides (1.0), and copper(I) oxide and halides (0.9). Quantum ESPRESSO's atomic code gives that change in the potential, and VASP the levels. Our own scripts trim the change, add it to the PAW data, choose the shells and radii, and find the band edges.", "caveats": ["Its base functional and its rule for d shells were kept here partly because the alternatives overshot measured gaps further, and this crystal may have been among those compared."]}, "structure": {"origin_choice": 2, "cell": {"a": 5.226, "c": 11.383}, "sites": [["Ca", "4a", 0, 0.25, 0.125], ["Mo", "4b", 0, 0.25, 0.625], ["O", "16f", 0.1506, 0.0075, 0.7097]], "relaxed_in": "r²SCAN", "starting_structure": "a measured one from the Crystallography Open Database"}, "values": {"band_gap_in_PBEsol-1/2_in_eV": 4.69, "excess_of_the_least_direct_gap_over_the_band_gap_in_PBEsol-1/2_in_eV": 0}, "notes_on_the_results": {"notes": ["Band gap in PBEsol-1/2, by VASP, on the structure that r²SCAN gave: 4.69 eV, direct, at Γ.", "In plain PBEsol, the valence top's projection on the atoms' orbitals is 97% O p. Half an electron was taken from O 2p.", "The radius was scanned on a coarser k-mesh, where plain PBEsol gives a gap of 3.40 eV. With O 2p's potential cut off at 1.24, 1.45 and 1.70 Å, the gap is 4.60, 4.68 and 4.34 eV, so 1.38 Å was taken, at the peak of a curve through those.", "With the correction, the projection is 98% O p at the valence top, and 74% Mo d and 19% O p at the conduction bottom.", "Band gap in r²SCAN itself, by our DFT code in the ground state: 3.80 eV, direct, at Γ."]}, "run_times": {"this_calculation": ["VASP, PBEsol-1/2 ground state and band-edge search, with the coarser runs that choose the correction (12 atoms, 75 k-points): 2.2 min on 16 vCPUs (AMD EPYC)."]}}